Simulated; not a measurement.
{"formula": "La3GeN", "space_group": "P4/mbm", "property": "magnetic ground state among collinear orders", "method": {"name": "r²SCAN+rVV10", "program": "dft", "known_error": "On metals with no moment on V to Ni or in an f shell in our tests, it told rightly whether a magnet has a net moment or is an antiferromagnet in 4 of 7, gave moments to 7 of 18 that have no magnetic order, and made weak magnets' moments several times too large. Its competing phases and elements may have used any of our builds. Put on one zero, their energies agreed within 0.13 meV per atom in nine of ten, but about one magnetic run in fifty ended in another state."}, "notes": ["The moments are spins alone, and a site's is that within a sphere whose radius is about 0.4 of its atom's shortest bond.", "A label such as La1 counts that element's sites, in the structure's order."], "caution": "Some of these results are doubtful; see the notes after them.", "structure": {"cell": {"a": 6.929, "c": 5.23}, "sites": [["La", "2a", 0, 0, 0], ["La", "4h", 0.1883, 0.6883, 0.5], ["Ge", "2d", 0, 0.5, 0], ["N", "2b", 0, 0, 0.5]], "relaxed_in": "r²SCAN+rVV10", "starting_structure": "a calculated one from the Open Quantum Materials Database"}, "values": {"magnetic_order": "ferromagnetic", "kind_of_order_is_decided_in_this_method": false, "net_moment_μB_per_formula_unit": 0.9, "magnetisation_T": 0.084, "site_moments_μB": {"La1": 0.04, "La2": 0.09, "Ge": -0.04}, "spin_polarisation_at_fermi_level_percent": -3, "list_of_orders": [{"order": "parallel spins", "energy_meV_per_magnetic_atom": 0}, {"order": "no moments", "energy_meV_per_magnetic_atom": 1.4}]}, "ground_state": {"method": "r²SCAN+rVV10", "program": "dft", "energy_above_hull_meV_per_atom": 25}, "notes_on_the_results": {"notes": ["By their coarse meshes of k-points, the list's energies can be several meV off.", "The polarisation is averaged over about 0.1 eV, and is negative since it favours the minority spin.", "An estimate puts this formula's other structure higher. It rests on a stored DFT result in the DFT code's r²SCAN, shifted by a fit to the scale of the DFT code's r²SCAN+rVV10. Only the shift depends on a structure that a learned potential relaxed.", "The magnetic order is undecided, since the lowest states are too close to rank with confidence. One of them has no moments, and the values are for another. The pairs that N bridges at over 140° are La–N–La at 5.05 Å (180°). DFT often gives a metal weak moments that the real one lacks, so this one's may not be real.", "No state is clearly lower than this one, of those found from seven collinear starts. The list's distances and energies, per magnetic atom, are from rougher runs with fewer k-points, on the structure relaxed from parallel spins. With the two compared states relaxed and with the full k-points, the best other state lies 3.3 meV per magnetic atom higher. Most of the moment lies outside the spheres of the atoms that count as magnetic, so these energies aren't couplings between those atoms' spins. One rougher run, whose opposed spins are slight within the atomic spheres, ended 0.8 meV per magnetic atom below parallel spins, and isn't counted among the other states. The atoms that count as magnetic here are 2/3 of the La."]}}